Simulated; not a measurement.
{"formula": "Na2CrCl4", "space_group": "P2_1/c", "property": "magnetic ground state among collinear orders", "method": {"name": "r²SCAN+U (U = 1 eV on Cr)", "program": "dft", "known_error": "On oxides and halides with a U in our tests, it told rightly whether a magnet has a net moment or is an antiferromagnet in 158 of 184, missed measured ordered moments by 0.3 μB on average, and gave an order to 10 of 11 that really have none. Its competing phases and elements may have used one too. Put on one zero, their energies agreed within 0.13 meV per atom in nine of ten, but about one magnetic run in fifty ended in another state."}, "notes": ["The moments are spins alone, and a site's is that within a sphere whose radius is about 0.4 of its atom's shortest bond.", "In our tests on five chlorides and bromides, the gap in r²SCAN with a U was up to 1.5 eV too narrow."], "caution": "Some of these results are doubtful; see the notes after them.", "structure": {"cell": {"a": 3.948, "b": 11.529, "c": 6.939, "beta": 92.33}, "sites": [["Na", "4e", 0.4845, 0.1816, 0.5941], ["Cr", "2a", 0, 0, 0], ["Cl", "4e", 0.0106, 0.6963, 0.6158], ["Cl", "4e", 0.44, 0.0473, 0.2421]], "relaxed_in": "r²SCAN+U (U = 1 eV on Cr)", "starting_structure": "a measured one from the Crystallography Open Database"}, "values": {"magnetic_order": "antiferromagnetic", "kind_of_order_is_decided_in_this_method": true, "net_moment_μB_per_formula_unit": 0.0, "site_moments_μB": {"Cr": [3.46, -3.46]}, "list_of_orders": [{"order": "the ground state's order (spins opposed in all of the Cr–Cr pairs at 3.95 Å, all at 6.73 Å and none at 6.94 Å)", "energy_meV_per_magnetic_atom": -1.8}, {"order": "spins opposed in all of the Cr–Cr pairs at 3.95 Å, half at 6.73 Å and all at 6.94 Å", "energy_meV_per_magnetic_atom": -1.4}, {"order": "spins opposed in all of the Cr–Cr pairs at 3.95 Å, half at 6.73 Å and none at 6.94 Å", "energy_meV_per_magnetic_atom": -1.4}, {"order": "spins opposed in all of the Cr–Cr pairs at 3.95 Å, none at 6.73 Å and none at 6.94 Å", "energy_meV_per_magnetic_atom": -1.0}, {"order": "parallel spins", "energy_meV_per_magnetic_atom": 0}]}, "measured": ["The measured magnetic order is antiferromagnetic, doubling the 3.9 Å axis, at 4.6 K, by neutron diffraction, on a powder (ter Veer et al., Journal of Physical Chemistry C, 2026).", "A real order can be non-collinear, or repeat over a longer distance than any of the few arrangements that are calculated."], "ground_state": {"method": "r²SCAN+U", "program": "dft", "energy_above_hull_meV_per_atom": 4}, "notes_on_the_results": {"notes": ["By their coarse meshes of k-points, the list's energies can be several meV off.", "Spins are opposed in all of the Cr–Cr pairs at 3.95 Å. The spins form alternating (120) layers, 3.3 Å apart.", "This is the lowest state found from eight collinear starts. The list's distances and energies, per Cr, are from rougher runs with fewer k-points, on the structure relaxed from parallel spins. With the full k-points, and relaxed only where that promised a gain, this state lies 1.8 meV per Cr below parallel spins. Relaxing this order promised next to no gain, so its structure is the one to which the parallel start relaxed. The list leaves out further states, from +0.2 up.", "The electrons with a U may settle in several states, and this is the lowest that a search found in this cell."]}}